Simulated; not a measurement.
{"formula": "Sr4FeRuO8", "space_group": "Cmmm", "property": "dielectric response", "method": {"name": "r²SCAN+U (U = 2.5 eV on Fe) finite displacements for the vibrations and the Born charges, by forces and Berry phases, and HSE06 perturbation theory for the electronic permittivity, at 0 K, in its magnetic order and averaged over that order's domains", "program": "dft", "known_error": "In our tests of this method on magnetic insulators in which HSE06 gave a value, most of them with a U, the electronic permittivity was typically 5% from the measured one (12 crystals, whose mean errors reached 10%), and the static one typically 7% (15, many measured at room temperature, whose mean errors reached 21%), but no tested crystal had a moment on a 4d or 5d metal."}, "notes": ["Perturbation theory here doesn't take r²SCAN with spin, so the electronic permittivity is HSE06's, on the same structure.", "The indices and the reflectance, at normal incidence, hold well below the gap and above the vibrations, and the polarisability is by Clausius and Mossotti's relation. A single permittivity is a mean over directions, and the single index and the reflectance follow from the mean electronic permittivity. The principal indices are listed lowest first, and the birefringence is their spread.", "Tensors have x along a and y in the plane of a and b, and a Born tensor is that of the atom at its site's listed position, with a row for each direction of the field. An element's sites are numbered in the structure's order.", "The listed frequencies are harmonic, at Γ and transverse, with each degenerate set given once. Stability away from Γ wasn't calculated.", "The remaining notes are on the crystal's structure and ground state.", "r²SCAN+U can choose the wrong magnetic order, or give one to a crystal that really has none."], "caution": "Some of these results are doubtful; see the notes after them.", "values": {"static_permittivity": 23.2, "electronic_permittivity": 4.84, "ionic_permittivity": 18.4, "refractive_index": 2.2, "principal_refractive_indices": [2.127, 2.227, 2.245], "birefringence": 0.117, "reflectance_below_the_gap": 0.141, "electronic_polarisability_Å3_per_formula_unit": 25.8, "static_permittivity_tensor": [[27.5, 0, 0], [0, 14.3, 0], [0, 0, 27.8]], "electronic_permittivity_tensor": [[5.04, 0, 0], [0, 4.53, 0], [0, 0, 4.96]], "born_charges_e": [{"site": "Sr1", "mean": 2.46, "tensor": [[2.09, 0, 0], [0, 2.71, 0], [0, 0, 2.57]]}, {"site": "Sr2", "mean": 2.53, "tensor": [[2.66, 0, 0], [0, 2.79, 0], [0, 0, 2.13]]}, {"site": "Fe", "mean": 4.92, "tensor": [[5.5, 0, 0], [0, 3.59, 0], [0, 0, 5.66]]}, {"site": "Ru", "mean": 6.08, "tensor": [[6.62, 0, 0], [0, 5.12, 0], [0, 0, 6.5]]}, {"site": "O1", "mean": -2.67, "tensor": [[-2.36, 0, 0], [0, -3.33, 0], [0, 0, -2.33]]}, {"site": "O2", "mean": -2.41, "tensor": [[-1.69, 0, 0], [0, -3.83, 0], [0, 0, -1.71]]}, {"site": "O3", "mean": -2.7, "tensor": [[-3.38, 0, -1.62], [0, -1.35, 0], [-1.6, 0, -3.37]]}], "infrared_active_frequencies_cm-1": [109, 117, 140, 144, 149, 196, 205, 227, 239, 250, 264, 284, 290, 357, 384, 388, 457, 486, 621, 621], "permittivity_that_each_adds": [0.67, 2.29, 0.0, 2.98, 1.51, 1.04, 0.7, 1.14, 0.01, 1.24, 1.03, 1.34, 1.1, 1.62, 0.04, 0.02, 0.11, 0.48, 0.53, 0.52], "other_optical_frequencies_cm-1": [69, 99, 114, 115, 115, 144, 169, 201, 203, 252, 257, 299, 370, 380, 418, 459, 562, 603, 779], "highest_polar_longitudinal_frequency_cm-1": 756}, "structure": {"cell": {"a": 5.532, "b": 12.564, "c": 5.535}, "sites": [["Sr", "4i", 0, 0.3545, 0], ["Sr", "4j", 0, 0.1439, 0.5], ["Fe", "2a", 0, 0, 0], ["Ru", "2c", 0.5, 0, 0.5], ["O", "4i", 0, 0.161, 0], ["O", "4j", 0, 0.3412, 0.5], ["O", "8o", 0.2532, 0, 0.2551]], "relaxed_in": "r²SCAN+U (U = 2.5 eV on Fe)", "starting_structure": "a calculated one from the Materials Project"}, "ground_state": {"method": "r²SCAN+U", "program": "dft", "energy_above_hull_meV_per_atom": 0, "magnetic_order": "antiferromagnetic"}, "notes_on_the_results": {"notes": ["Of the 18.4 that the ions add to the mean permittivity, 2.98 comes from the vibration at 144 cm⁻¹ (kinetic energy 48% Sr, 31% O, 11% Ru and 10% Fe), 2.29 from that at 117 cm⁻¹ (74% Sr and 19% O) and 1.62 from that at 357 cm⁻¹ (65% O, 21% Ru and 13% Fe). The lowest vibration that adds 0.1 or more is at 109 cm⁻¹ (90% Sr), and adds 0.67. The polar vibrations' mean frequency, weighted by what each adds and taken over inverse squares, is 177 cm⁻¹.", "The lowest optical vibration's kinetic energy is 58% O and 42% Sr, and the highest one's 100% O.", "Where the gap without exact exchange is narrow or closed, as it is here, HSE06's electronic permittivity can be far off.", "The structure's symmetry forbids piezoelectricity.", "For comparison, the crystal was relaxed again and calculated wholly in PBEsol, with a U of 3.5 eV on Fe and 3.5 eV on Ru. Its volume there is 1.6% smaller. Its gap on the k-mesh is then 0.76 eV. That gives a mean electronic permittivity of 6.34 and a static one of 27.2, with the lowest vibration at 41 cm⁻¹. That relaxation, and any run in PBEsol with phonons or Berry phases, count in this record's times, but not in its values.", "The remaining notes are on the crystal's structure and ground state.", "In its magnetic order, a distortion shifts atoms by up to 0.02 Å, which is averaged out in the structure that is given.", "The crystal has moments on Ru, which has no U, and in our tests on such compounds the gap in r²SCAN+U was typically a third of HSE06's.", "The ground state leaves out spin–orbit coupling, which is strong on Ru, and can change or remove the moments, and with them the order and any gap."]}, "run_times": {"this_property": ["r²SCAN+U finite-difference Γ-point phonons with their ground state (28 atoms, 60 k-points, spin-polarised): 34 min on 16 vCPUs (AMD EPYC).", "r²SCAN+U single point with Berry-phase polarisation, 53 runs (28 atoms, 168 k-points, spin-polarised): 50 s to 2.1 min each on 16 vCPUs (AMD EPYC), summing to 69 min.", "HSE06 single point (28 atoms, 24 k-points, spin-polarised): 86 s on 16 vCPUs (AMD EPYC).", "HSE06 DFPT permittivity and Born charges with their ground state (28 atoms, 24 k-points, further k-points of its own for the field's response, spin-polarised): 8.1 min on 32 vCPUs (AMD EPYC).", "PBEsol+U single point (28 atoms, 24 k-points, spin-polarised): 40 s on 4 vCPUs (AMD EPYC).", "PBEsol+U single point, 2 runs (28 atoms, spin-polarised): 24 s (120 k-points) and 32 s (128 k-points) on 16 vCPUs (AMD EPYC).", "PBEsol+U relaxation (28 atoms, 60 k-points, spin-polarised, 7 steps): 32 s on 16 vCPUs (AMD EPYC).", "PBEsol+U single point with band energies, 2 runs (28 atoms, 120 k-points, spin-polarised): 53 s (bands at 41 k-points) and 93 s (bands at 116 k-points) on 16 vCPUs (AMD EPYC).", "PBEsol+U DFPT Γ-point phonons, permittivity and Born charges with their ground state (28 atoms, 120 k-points, further k-points of its own for the field's response, spin-polarised): 8.3 min on 16 vCPUs (AMD EPYC).", "Together these used 36 vCPU-hours."]}}